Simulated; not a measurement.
{"formula": "Ca3RhP2", "space_group": "Pnma", "property": "electric field gradients and quadrupole couplings", "method": {"name": "r²SCAN", "program": "dft", "known_error": "In our tests on 74 crystals, 83 quadrupole couplings of various elements lay typically 10% from the measured ones, and within 25% four times in five, though small ones can be far off."}, "notes": ["The gradients are for atoms at rest. Vzz is the tensor's principal value of largest size. A coupling is the size of eQVzz/h, for the isotope's tabulated quadrupole moment Q (Stone, IAEA, INDC(NDS)-0833, 2021). A site's number counts its element's sites in the structure's order."], "caution": "Some of these results are doubtful; see the notes after them.", "structure": {"cell": {"a": 11.277, "b": 4.07, "c": 11.678}, "sites": [["Ca", "4c", 0.0608, 0.25, 0.1203], ["Ca", "4c", 0.2043, 0.25, 0.8038], ["Ca", "4c", 0.3797, 0.25, 0.0513], ["Rh", "4c", 0.1271, 0.25, 0.3604], ["P", "4c", 0.3046, 0.25, 0.483], ["P", "4c", 0.4747, 0.25, 0.8106]], "relaxed_in": "r²SCAN", "starting_structure": "a calculated one from the Alexandria database"}, "values": {"sites": {"Ca1": {"Vzz_1e21_V_per_m2": -2.08, "asymmetry": 0.6, "Vzz_axis": "at 26° to its shortest bond (to Rh)", "isotope": "43Ca", "quadrupole_coupling_size_MHz": 2.05, "highest_NQR_line_MHz": 0.422}, "Ca2": {"Vzz_1e21_V_per_m2": -2.87, "asymmetry": 0.88, "Vzz_axis": "towards a neighbouring P", "isotope": "43Ca", "quadrupole_coupling_size_MHz": 2.83, "highest_NQR_line_MHz": 0.556}, "Ca3": {"Vzz_1e21_V_per_m2": 3.36, "asymmetry": 0.42, "Vzz_axis": "at 71° to its shortest bond (to Rh)", "isotope": "43Ca", "quadrupole_coupling_size_MHz": 3.31, "highest_NQR_line_MHz": 0.697}, "Rh": {"Vzz_1e21_V_per_m2": 12.6, "asymmetry": 0.24}, "P1": {"Vzz_1e21_V_per_m2": -1.96, "asymmetry": 0.31}, "P2": {"Vzz_1e21_V_per_m2": 3.03, "asymmetry": 0.49}}}, "ground_state": {"method": "r²SCAN", "program": "dft", "energy_above_hull_meV_per_atom": 65, "magnetic_order": "none"}, "notes_on_the_results": {"notes": ["At Rh, P1 and P2, a coarser mesh of k-points may change the gradient by up to a quarter, or by 0.04 × 10²¹ V/m² where it is small.", "Where the asymmetry is near 1, Vzz's sign and axis say little."]}, "run_times": {"this_property": ["r²SCAN single point with electric field gradients, 2 runs (24 atoms): 12 s (162 k-points) and 32 s (352 k-points) on 16 vCPUs."]}}